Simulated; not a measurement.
{"formula": "BaLa5Te6", "space_group": "C2/m", "property": "orbital make-up of the electronic states", "method": {"name": "r²SCAN+rVV10, with Löwdin's projections of the states", "program": "our DFT code", "known_error": "In our tests on 61 crystals, our DFT code and VASP agreed within 0.05 eV on a centre and 1 point on a share nine times in ten, but another choice of orbitals often changes a share by 10 to 60% of itself, and typically moves a centre by 0.1 eV, or by 0.3 for an early metal's d and 0.7 for a metal's p."}, "notes": ["Our DFT code projects the states on free atoms' orbitals, made orthogonal by Löwdin's method, and our own script averages over energy, so counts and shares are approximate.", "A shell's centre is the mean energy of the middle 80% of its filled states, over all its element's atoms, and its marks are the means around their 10% and 90% points. Its count includes its share of the bonds, so a formally empty shell has one too.", "Energies are from the Fermi level, and states are counted down to −12 eV, or −17 for Ba 5p, La 5d, Te 5s and Te 5p. A shell may have gaps between its marks, so its centre is a mean and needn't be a level. Weight in a distant band can pull a mark far out, and the centre too.", "Densities of states are of both spins, and are converged to about 5%, except beside narrow peaks and in dips. Those at the Fermi level are averaged over about 0.1 eV, so beside a steep edge they take in its tail.", "The rest of the states lies in shells that aren't named, such as most elements' outer s, or in no orbital, as between the atoms. Most metals' empty p shells aren't projected on, so their neighbours' counts and shares take in part of that weight.", "The empty d shell of Ba is projected on for the shares, and not for the counts.", "The d shells of Ba and La are wide enough to take in part of the neighbours' states, so their weight in the filled states and at the Fermi level can be too high.", "The f shell of La is empty in the free atom, so its count is mixed in from other states, and its weight in the filled states and at the Fermi level depends much on the projection.", "These states are calculated without spin–orbit coupling, which would split Ba 5p and Te 5p."], "structure": {"cell": {"a": 8.019, "b": 13.811, "c": 8.019, "beta": 109.3}, "sites": [["Ba", "2a", 0, 0, 0], ["La", "2d", 0, 0.5, 0.5], ["La", "4g", 0, 0.3336, 0], ["La", "4h", 0, 0.1599, 0.5], ["Te", "4i", 0.2593, 0, 0.7491], ["Te", "8j", 0.2424, 0.3284, 0.7421]], "relaxed_in": "r²SCAN+rVV10", "starting_structure": "a calculated one from the Alexandria database"}, "values": {"filled_shells": {"Ba 5p": {"electrons_per_atom": 6.0, "centre_eV": -14.45, "lower_mark_eV": -14.5, "upper_mark_eV": -13.1}, "La 5d": {"electrons_per_atom": 2.2, "centre_eV": null, "lower_mark_eV": null, "upper_mark_eV": -0.2}, "La 4f": {"electrons_per_atom": 0.2, "centre_eV": -2.06, "lower_mark_eV": -4.1, "upper_mark_eV": -0.1}, "Te 5s": {"electrons_per_atom": 1.6, "centre_eV": -12.13, "lower_mark_eV": -12.6, "upper_mark_eV": -11.9}, "Te 5p": {"electrons_per_atom": 4.5, "centre_eV": -3.89, "lower_mark_eV": -4.8, "upper_mark_eV": -3.2}}, "states_at_the_fermi_level_per_eV_per_atom": 0.6, "mean_states_per_eV_per_atom_in_ranges_from_the_fermi_level": {"−1.5 to 0 eV": 0.28, "−0.3 to 0 eV": 0.51, "0 to 0.3 eV": 0.72, "0 to 1.5 eV": 3.48}, "shares_at_the_fermi_level_percent": {"La 5d": 66, "La 4f": 15, "Ba 5d": 7, "Te 5p": 5, "the rest": 6}, "states_at_the_fermi_level_per_eV_per_atom_of_its_element": {"Ba 5d": 0.49, "La 5d": 0.96, "La 4f": 0.22, "Te 5s": 0.004, "Te 5p": 0.065}}, "ground_state": {"method": "r²SCAN+rVV10", "program": "our DFT code", "energy_above_hull_meV_per_atom": 24, "magnetic_order": "none"}, "notes_on_the_results": {"notes": ["Part of La 5d lies far down, among the s bands, which pull its lower mark down to −8.4 eV, and can pull its centre too, which comes out at −2.99 eV, so neither is given as a value.", "Within 1.5 eV of the Fermi level the density of states, per eV and atom and averaged over about 0.1 eV, is highest (11.61) at +1.35 eV. Unaveraged, it is under 0.002, as in a gap or a very light band, from about −2.62 to −1.42 eV."]}, "run_times": {"this_property": ["Our DFT code, r²SCAN+rVV10 single point with density of states, 2 runs (12 atoms, 180 k-points, 900-point k-mesh for the density of states): 86 s to 2.5 min each on 16 vCPUs (Intel Xeon).", "Of these, the runs added for the analysis of the shells (methods run: r²SCAN+rVV10) used 41 vCPU-minutes.", "Of these, the runs added for the analysis of the Fermi level (methods run: r²SCAN+rVV10) used 23 vCPU-minutes.", "A calculation may also rest on runs that weren't added for it."]}}